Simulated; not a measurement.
{"formula": "RbLu5Te8", "space_group": "C2/m", "property": "electric field gradients and quadrupole couplings", "method": {"name": "r²SCAN+rVV10", "program": "dft", "known_error": "In our tests on 74 crystals, 83 quadrupole couplings of various elements lay typically 10% from the measured ones, and within 25% four times in five, though small ones can be far off."}, "notes": ["The gradients are for atoms at rest. Vzz is the tensor's principal value of largest size. A coupling is the size of eQVzz/h, for the isotope's tabulated quadrupole moment Q (Stone, IAEA, INDC(NDS)-0833, 2021). A site's number counts its element's sites in the structure's order.", "Spin–orbit coupling is left out, which can move the gradients at and beside Lu and Te. In our tests it moved some heavy elements' by next to nothing, and Bi's in Bi₂Se₃ by over half.", "The remaining notes are on the crystal's structure and ground state.", "Without spin–orbit coupling, a narrow gap in r²SCAN+rVV10 of a compound of Sb, Te, Hg or Tl can be too wide as well as too narrow.", "With spin–orbit coupling a gap in r²SCAN+rVV10 is usually too narrow, so it needn't be nearer the real one than the gap without."], "caution": "Some of these results are doubtful; see the notes after them.", "values": {"sites": {"Rb": {"Vzz_1e21_V_per_m2": 2.53, "asymmetry": 0.88, "Vzz_axis": "along b", "isotope": "87Rb", "quadrupole_coupling_size_MHz": 8.15, "highest_NQR_line_MHz": 4.57}, "Lu1": {"Vzz_1e21_V_per_m2": -4.01, "asymmetry": 0.66, "isotope": "175Lu", "quadrupole_coupling_size_MHz": 338, "highest_NQR_line_MHz": 69.2}, "Lu2": {"Vzz_1e21_V_per_m2": -1.88, "asymmetry": 0.28, "isotope": "175Lu", "quadrupole_coupling_size_MHz": 159, "highest_NQR_line_MHz": 33.7}, "Lu3": {"Vzz_1e21_V_per_m2": -4.21, "asymmetry": 0.1, "isotope": "175Lu", "quadrupole_coupling_size_MHz": 355, "highest_NQR_line_MHz": 76.0}, "Te1": {"Vzz_1e21_V_per_m2": -5.04, "asymmetry": 0.86}, "Te2": {"Vzz_1e21_V_per_m2": 7.93, "asymmetry": 0.85}, "Te3": {"Vzz_1e21_V_per_m2": 3.06, "asymmetry": 0.17}, "Te4": {"Vzz_1e21_V_per_m2": 3.5, "asymmetry": 0.29}}}, "structure": {"cell": {"a": 21.987, "b": 4.286, "c": 10.497, "beta": 104.22}, "sites": [["Rb", "2a", 0, 0, 0], ["Lu", "2d", 0, 0.5, 0.5], ["Lu", "4i", 0.155, 0, 0.4688], ["Lu", "4i", 0.2046, 0, 0.8456], ["Te", "4i", 0.0754, 0, 0.6642], ["Te", "4i", 0.2648, 0, 0.3447], ["Te", "4i", 0.3365, 0, 0.0003], ["Te", "4i", 0.4176, 0, 0.6924]], "relaxed_in": "r²SCAN+rVV10", "starting_structure": "a guess, made by putting other elements into another crystal's structure, and relaxing or resizing it with learned potentials"}, "ground_state": {"method": "r²SCAN+rVV10", "program": "dft", "energy_above_hull_meV_per_atom": 3, "magnetic_order": "none"}, "notes_on_the_results": {"notes": ["Where the asymmetry is near 1, Vzz's sign and axis say little.", "The remaining notes are on the crystal's structure and ground state.", "The ground state's band edges weren't searched for again with spin–orbit coupling, so its gap with that may be too wide."]}, "run_times": {"this_property": ["r²SCAN+rVV10 single point with electric field gradients (14 atoms, 96 k-points): 36 s on 16 vCPUs (Intel Xeon)."]}}